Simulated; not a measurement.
{"formula": "LiC2O2", "space_group": "C2/m", "property": "point defect", "of": {"defect": "interstitial H"}, "method": {"name": "HSE06 supercell at one k-point, with the atoms held where r²SCAN left them after a search in PBEsol, and corrected for its size", "program": "VASP 6.6.1, with our DFT code for the band gap and the permittivities, and pydefect 0.10.1 for the correction", "known_error": "Hydrogen's levels were 0.09 eV from measured ones on average in eight semiconductors, though in wide gaps it came out deep where a shallow state is also seen."}, "notes": ["Charges from +1 to −1 were calculated, in a supercell of 80 atoms whose images lie 9.5 Å apart. There, at one mean-value k-point, away from Γ, VASP relaxed twelve defect structures with PBEsol, and then, with r²SCAN, the best at each charge that the defect held. A relaxation stops, often at its first step in the second functional, once it is predicted to gain under 4 meV more in the first or 8 meV in the second, and that gain is counted. One that runs out of steps may have up to 50 meV left. The size correction (after Kumagai and Oba) uses a static permittivity of 3.7 to 6.2 by axis.", "Only its likeliest places were calculated, so a lower one may have been missed. Only the nearest neighbours are listed, so longer bonds may be left out.", "The remaining notes are on the crystal's structure and ground state.", "The gap in r²SCAN is typically 20 to 30% too narrow, by our tests."], "caution": "Some of these results are doubtful; see the notes after them.", "values": {"host_band_gap_eV": 3.7, "stable_charges": [1, -1], "transition_levels": [{"charges": "+1/-1", "above_valence_band_eV": 2.03, "below_conduction_band_eV": 1.67}]}, "structure": {"cell": {"a": 7.126, "b": 9.53, "c": 3.294, "beta": 101.2}, "sites": [["Li", "4g", 0, 0.1459, 0], ["C", "4h", 0, 0.3914, 0.5], ["C", "4i", 0.3603, 0, 0.334], ["O", "4h", 0, 0.2597, 0.5], ["O", "4i", 0.1925, 0, 0.1342]], "relaxed_in": "r²SCAN", "starting_structure": "a calculated one from the Materials Project"}, "ground_state": {"method": "r²SCAN", "program": "our DFT code", "energy_above_hull_meV_per_atom": 294, "magnetic_order": "none"}, "notes_on_the_results": {"notes": ["VASP then ran HSE06 on three of the defect's structures and on the perfect cell, with the atoms held. Those are the states that were stable in r²SCAN or might become so, and the hybrid hasn't tested any other charge. The valence-band top is the perfect cell's highest level, moved by r²SCAN's step from its k-point to the true top, and the gap of 3.7 eV is HSE06's by our DFT code.", "As the Fermi level rises through the gap, the defect's charge goes from +1 to −1. (+1/−1) lies 2.03 eV above the valence-band top and 1.67 eV below the conduction-band bottom. It takes more than one electron at once (negative U), and there the charge 0 lies 0.41 eV higher.", "Counting from the valence-band top, the study from r²SCAN's energies, in the same gap, has (+1/−1) at 2.05 eV.", "At a charge of +1, it has 1 O at 1.09 Å. At a charge of −1, it has 1 C at 1.12 Å.", "HSE06 often makes so wide a gap too narrow, by a few tenths of an eV or, in the widest, by over 2 eV, so levels may lie further from one edge or both than is given, and one just inside the true gap may be missed."]}, "run_times": {"this_property": ["Our DFT code, r²SCAN single point (10 atoms, 96 k-points): 6 s on 4 vCPUs (Intel Xeon).", "Our DFT code, HSE06 single point with band energies (10 atoms, 96 k-points, bands at 2 k-points): 62 s on 16 vCPUs (Intel Xeon).", "Our DFT code, r²SCAN single point with band energies (10 atoms, 175 k-points, bands at 4 k-points): 7 s on 4 vCPUs (Intel Xeon).", "Our DFT code, r²SCAN DFPT Γ-point phonons, permittivity and Born charges with their ground state (10 atoms, 144 k-points, further k-points of its own for the field's response): 14 s on 16 vCPUs (Intel Xeon).", "pydefect, finite-size charge corrections, 14 runs: 2 to 3 s each on 4 vCPUs (AMD EPYC), summing to 29 s.", "Its runs, timed or not, include those on the perfect crystal, and the semilocal search for the defect's structures."]}}